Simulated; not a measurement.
{"formula": "Zr2Co3CuAl2", "space_group": "P3m1", "property": "relaxed structure and formation energy", "method": {"name": "r²SCAN", "program": "dft", "known_error": "On magnetic metals in our tests, it missed measured formation enthalpies by 0.08 eV per atom and volumes by 2% on average. Its competing phases and elements may have used any of our builds. Put on one zero, their energies agreed within 0.13 meV per atom in nine of ten, but about one magnetic run in fifty ended in another state."}, "notes": ["A learned potential took the relaxation's first steps, and DFT finished it. No distortion of lower symmetry was looked for, except any that an order of spins or orbitals brings, so the crystal may be unstable against one.", "The hull is built from a list of measured and predicted phases of these elements, in the same method. Most of those were relaxed by a learned potential and then loosely by DFT, which in a few left the potential's cell as it was.", "In our tests the cohesive energies of 22 transition metals missed by 0.4 eV per atom on average, and a compound carries its elements' errors in proportion.", "The states at the Fermi level are averaged over about 0.1 eV.", "A label such as Zr1 counts that element's sites, in the structure's order.", "The formation energy is relative to ω-Zr (lower in r²SCAN than its usual form), ferromagnetic fcc Co (lower in r²SCAN than its usual form), fcc Cu and fcc Al.", "Our list of phases has no other structure of this formula, so none was compared.", "r²SCAN puts the magnetic metals Cr, Fe and Co too low in energy beside many of their compounds, so one that has been made can seem unstable, most of all where that element is among its competing phases. In our tests, the formation energies of CoSb, Co₂P, Zr₂Co, HfCo₂, FeGe, FeSi and Cr₃Si lay about 0.1 to 0.2 eV per atom above measured ones, but those of Pt's alloys with Cr or Fe (CrPt₃, FePt, FePt₃ and Fe₃Pt) lay about as far below.", "r²SCAN can give a metal moments that are too large, or that the real one lacks, and can choose the wrong order."], "caution": "Some of these results are doubtful; see the notes after them.", "values": {"formation_energy_eV_per_atom": -0.371, "energy_above_hull_meV_per_atom": 114, "cohesive_energy_eV_per_atom": 4.95, "band_gap_eV": 0.0, "states_at_fermi_level_per_eV_per_atom": 0.54, "unenhanced_sommerfeld_coefficient_mJ_per_K2_per_mol_of_atoms": 1.28, "density_g_per_cm3": 6.64, "volume_Å3_per_atom": 14.9, "magnetic_order": "antiferromagnetic", "kind_of_order_is_decided_in_this_method": true, "net_moment_μB_per_formula_unit": 0.0, "dimensions_of_bonding": 3, "is_polar": true, "nearest_neighbours_Å": {"Co–Co": 2.41, "Co–Al": 2.5, "Cu–Al": 2.52, "Zr–Co": 2.66}, "neighbours": {"Zr1": "5 Co (3 at 2.68, 1 at 2.71 and 1 at 2.81 Å), 3 Cu at 2.77 Å and 6 Al (3 at 3.05 and 3 at 3.20 Å)", "Zr2": "7 Co (4 at 2.66 and 3 at 2.73 Å), 1 Cu at 2.72 Å and 6 Al (3 at 3.11 and 3 at 3.12 Å)", "Co1": "4 Co (1 at 2.41 and 3 at 2.85 Å), 3 Al at 2.55 Å and 4 Zr (3 at 2.66 and 1 at 2.71 Å)", "Co2": "1 Co at 2.41 Å, 3 Al at 2.50 Å, 4 Zr (3 at 2.73 and 1 at 2.81 Å) and 3 Cu at 2.80 Å", "Co3": "3 Al at 2.50 Å, 1 Cu at 2.56 Å, 4 Zr (1 at 2.66 and 3 at 2.68 Å) and 3 Co at 2.85 Å", "Cu": "3 Al at 2.52 Å, 4 Co (1 at 2.56 and 3 at 2.80 Å) and 4 Zr (1 at 2.72 and 3 at 2.77 Å)", "Al1": "6 Co (3 at 2.50 and 3 at 2.55 Å) and 6 Zr (3 at 3.05 and 3 at 3.11 Å)", "Al2": "3 Co at 2.50 Å, 3 Cu at 2.52 Å and 6 Zr (3 at 3.12 and 3 at 3.20 Å)"}, "shortest_distances_of_other_pairs_Å": {"Al–Al": 3.95}, "lowest_mixture_of_other_formulas": [{"formula": "Co2ZrAl", "space_group": "Fm-3m", "share_of_atoms": 0.737, "formation_energy_eV_per_atom": -0.513, "structure_is_from": "the Materials Project"}, {"formula": "Zr6Cu16Al7", "space_group": "Fm-3m", "share_of_atoms": 0.191, "formation_energy_eV_per_atom": -0.39, "structure_is_from": "the Materials Project"}, {"formula": "ZrCuAl", "space_group": "P-62m", "share_of_atoms": 0.059, "formation_energy_eV_per_atom": -0.475, "structure_is_from": "Alexandria"}, {"formula": "ZrCo", "space_group": "Pm-3m", "share_of_atoms": 0.013, "formation_energy_eV_per_atom": -0.318, "structure_is_from": "the Materials Project"}], "energy_above_that_mixture_meV_per_atom": 114}, "structure": {"cell": {"a": 4.166, "c": 7.932}, "sites": [["Zr", "1a", 0, 0, 0], ["Zr", "1b", "1/3", "2/3", 0.4834], ["Co", "1a", 0, 0, 0.341], ["Co", "1a", 0, 0, 0.6451], ["Co", "1b", "1/3", "2/3", 0.1486], ["Cu", "1b", "1/3", "2/3", 0.826], ["Al", "1c", "2/3", "1/3", 0.2358], ["Al", "1c", "2/3", "1/3", 0.7332]], "relaxed_in": "r²SCAN", "before_relaxation": {"source": "a calculated one from the Open Quantum Materials Database", "space_group": "P3m1", "cell": {"a": 4.103, "c": 8.115}, "sites": [["Zr", "1a", 0, 0, 0], ["Zr", "1b", "1/3", "2/3", 0.4814], ["Co", "1a", 0, 0, 0.3305], ["Co", "1a", 0, 0, 0.6552], ["Co", "1b", "1/3", "2/3", 0.1472], ["Cu", "1b", "1/3", "2/3", 0.8245], ["Al", "1c", "2/3", "1/3", 0.2368], ["Al", "1c", "2/3", "1/3", 0.7251]]}}, "notes_on_the_results": {"notes": ["In its magnetic order, a distortion strains the crystal by up to 0.2%, which is averaged out in the structure that is given."]}, "run_times": {"relaxation_and_ground_state": ["The learned potential PET-OMat, first guess at the structure, which DFT may not use (8 atoms): 8 s on 4 vCPUs (Intel Xeon).", "r²SCAN single point (8 atoms, 108 k-points, spin-polarised): 2.3 min on 4 vCPUs (Intel Xeon).", "r²SCAN relaxation, 3 runs (spin-polarised): from 13 s (8 atoms, 405 k-points, 5 steps) to 84 s (16 atoms, 200 k-points, 5 steps) on 16 vCPUs, summing to 1.9 min.", "r²SCAN single point, 7 runs (8 atoms, light settings): from 11 s (450 k-points) to 29 s (576 k-points, spin-polarised) on 4 vCPUs (Intel Xeon), summing to 2.5 min.", "r²SCAN single point, 14 runs (spin-polarised): from 9 s (16 atoms, 225 k-points, light settings) to 83 s (16 atoms, 288 k-points, light settings) on 16 vCPUs, summing to 9.1 min.", "r²SCAN single point with band energies (16 atoms, 384 k-points, bands at 282 k-points, spin-polarised): 1.7 min on 16 vCPUs (Intel Xeon).", "Together these used 3.7 vCPU-hours."]}}